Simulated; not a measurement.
{"formula": "Y6In5Al", "space_group": "Cmmm", "property": "orbital make-up of the electronic states", "method": {"name": "r²SCAN, with Löwdin's projections of the states", "program": "our DFT code", "known_error": "In our tests on 61 crystals, our DFT code and VASP agreed within 0.05 eV on a centre and 1 point on a share nine times in ten, but another choice of orbitals often changes a share by 10 to 60% of itself, and typically moves a centre by 0.1 eV, or by 0.3 for an early metal's d and 0.7 for a metal's p."}, "notes": ["Our DFT code projects the states on free atoms' orbitals, made orthogonal by Löwdin's method, and our own script averages over energy, so counts and shares are approximate.", "A shell's centre is the mean energy of the middle 80% of its filled states, over all its element's atoms, and its marks are the means around their 10% and 90% points. Its count includes its share of the bonds, so a formally empty shell has one too.", "Energies are from the Fermi level, and states are counted down to −17 eV. A shell may have gaps between its marks, so its centre is a mean and needn't be a level. Weight in a distant band can pull a mark far out, and the centre too.", "Densities of states are of both spins, and are converged to about 5%, except beside narrow peaks and in dips. Those at the Fermi level are averaged over about 0.1 eV, so beside a steep edge they take in its tail.", "The rest of the states lies in shells that aren't named, such as most elements' outer s, or in no orbital, as between the atoms. Most metals' empty p shells aren't projected on, so their neighbours' counts and shares take in part of that weight.", "The d shell of Y is wide enough to take in part of the neighbours' states, so its weight in the filled states and at the Fermi level can be too high.", "These states are calculated without spin–orbit coupling, which would split In 5p."], "structure": {"cell": {"a": 5.278, "b": 15.831, "c": 7.459}, "sites": [["Y", "4k", 0, 0, 0.2545], ["Y", "8n", 0, 0.3358, 0.2522], ["In", "2b", 0.5, 0, 0], ["In", "4i", 0, 0.1678, 0], ["In", "4j", 0, 0.1679, 0.5], ["Al", "2c", 0.5, 0, 0.5]], "relaxed_in": "r²SCAN", "starting_structure": "a calculated one from the Alexandria database"}, "values": {"filled_shells": {"Y 4d": {"electrons_per_atom": 2.1, "centre_eV": -2.07, "lower_mark_eV": -5.6, "upper_mark_eV": -0.3}, "In 5s": {"electrons_per_atom": 1.2, "centre_eV": -6.0, "lower_mark_eV": -7.4, "upper_mark_eV": -3.3}, "In 5p": {"electrons_per_atom": 2.2, "centre_eV": -2.33, "lower_mark_eV": -5.4, "upper_mark_eV": -0.8}, "Al 3p": {"electrons_per_atom": 2.2, "centre_eV": -2.16, "lower_mark_eV": -5.0, "upper_mark_eV": -0.7}}, "states_at_the_fermi_level_per_eV_per_atom": 0.46, "mean_states_per_eV_per_atom_in_ranges_from_the_fermi_level": {"−1.5 to 0 eV": 0.54, "−0.3 to 0 eV": 0.45, "0 to 0.3 eV": 0.46, "0 to 1.5 eV": 1.04}, "shares_at_the_fermi_level_percent": {"Y 4d": 67, "In 5p": 16, "In 5s": 5, "Al 3p": 4, "the rest": 8}, "states_at_the_fermi_level_per_eV_per_atom_of_its_element": {"Y 4d": 0.62, "In 5s": 0.053, "In 5p": 0.18, "Al 3p": 0.2}}, "ground_state": {"method": "r²SCAN", "program": "our DFT code", "energy_above_hull_meV_per_atom": 41, "magnetic_order": "none"}, "notes_on_the_results": {"notes": ["Within 1.5 eV of the Fermi level the density of states, per eV and atom and averaged over about 0.1 eV, is highest (1.65) at +0.80 eV. Within 1.5 eV of the Fermi level it is lowest (0.43) at +0.10 eV."]}, "run_times": {"this_property": ["Our DFT code, r²SCAN single point with density of states (12 atoms, 245 k-points, 1,521-point k-mesh for the density of states): 45 s on 16 vCPUs (AMD EPYC)."]}}